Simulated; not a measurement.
{"formula": "CsBaFe2Br8", "space_group": "P1", "property": "effective masses", "method": {"name": "r²SCAN+U+rVV10 without spin–orbit coupling or phonons, as the bare bands' conductivity masses, averaged over each edge's carriers at 300 K", "program": "The DFT code and BoltzTraP2 26.3.1"}, "notes": ["A carrier's mass is the harmonic mean over directions.", "The distance to the next band is the least at one k-point, among the states within 0.1 eV of the edge.", "The moments are held in their order, which a real crystal may have lost at 300 K. Another order, even of nearly the same energy, can halve or double a heavy mass.", "Values are capped at 50 mₑ. A heavier mass is only rough, and the interpolation's noise can make it far too light.", "These masses can depend strongly on the U, and with the same U two codes differed by a quarter in one of our tests. Real carriers in such a crystal may hop as small polarons, which are left out.", "The remaining notes are on the crystal's structure and ground state.", "In our tests on five chlorides and bromides, the gap in r²SCAN with a U was up to 1.5 eV too narrow.", "r²SCAN+U+rVV10 can choose the wrong magnetic order, or give one to a crystal that really has none.", "With a U, an order of the d orbitals can distort a crystal far more than it really does."], "caution": "Some of these results are doubtful; see the notes after them.", "structure": {"cell": {"a": 6.345, "b": 6.465, "c": 11.736, "alpha": 84.94, "beta": 85.96, "gamma": 64.27}, "sites": [["Cs", "1a", 0, 0, 0], ["Ba", "1a", 0.1083, 0.8616, 0.5348], ["Fe", "1a", 0.4021, 0.3831, 0.2754], ["Fe", "1a", 0.6124, 0.6093, 0.7717], ["Br", "1a", 0.1263, 0.3836, 0.4239], ["Br", "1a", 0.2401, 0.5691, 0.7718], ["Br", "1a", 0.2753, 0.3626, 0.0978], ["Br", "1a", 0.4341, 0.7306, 0.2887], ["Br", "1a", 0.5913, 0.8789, 0.6025], ["Br", "1a", 0.6396, 0.7046, 0.9627], ["Br", "1a", 0.7774, 0.076, 0.3011], ["Br", "1a", 0.9118, 0.237, 0.7154]], "relaxed_in": "r²SCAN+U+rVV10 (U = 2.5 eV on Fe)", "starting_structure": "a calculated one from the Alexandria database"}, "values": {"electron_mass_mₑ": 42, "electron_masses_by_direction_mₑ": {"along b": 15, "at 2° from the normal to the bc plane": "over 50", "normal to the ab plane": "over 50"}, "electron_density_of_states_mass_mₑ": 12, "effective_density_of_conduction_states_at_300_K_per_cm3": 1.1e+21, "distance_to_the_next_conduction_band_of_its_spin_eV": 0.02, "hole_mass_mₑ": 27, "hole_masses_by_direction_mₑ": {"at 4° from b": 10, "at 5° from the normal to the bc plane": "over 50", "normal to the ab plane": "over 50"}, "hole_density_of_states_mass_mₑ": 9.4, "effective_density_of_valence_states_at_300_K_per_cm3": 7.3e+20, "distance_to_the_next_valence_band_of_its_spin_eV": 0.58}, "ground_state": {"method": "r²SCAN+U+rVV10", "program": "dft", "energy_above_hull_meV_per_atom": 66, "magnetic_order": "antiferromagnetic", "kind_of_order_is_decided_in_this_method": false}, "notes_on_the_results": {"notes": ["Electrons: 14.8 mₑ along b, 370 at 2° from the normal to the bc plane and 2400 normal to the ab plane, with a harmonic mean of 42.4. Their density-of-states mass, with all bands and valleys, is 12.3 mₑ. At the edge's own wavevector, the next band of its spin lies 0.08 eV higher. Among the states within 0.1 eV of the edge, that vertical distance falls to about 0.02 eV.", "Holes: 10.2 mₑ at 4° from b, 74 at 5° from the normal to the bc plane and 2300 normal to the ab plane, with a harmonic mean of 26.9. Their density-of-states mass, with all bands and valleys, is 9.43 mₑ. At the edge's own wavevector, the next band of its spin lies 0.77 eV lower. Among the states within 0.1 eV of the edge, that vertical distance falls to about 0.58 eV.", "The gap of these bands, 0.84 eV, is well under HSE06's, 1.40, but HSE06 can overstate the gaps of such compounds, so either may be the nearer.", "The magnetic cell is twice as large as the crystal's primitive cell. That folds the bands, so the next band can be the same one, brought from another wavevector.", "The remaining notes are on the crystal's structure and ground state.", "The crystal's relaxation began in space group C2/m with 12 atoms in the primitive cell, and didn't keep that symmetry.", "The magnetic order is undecided, since the lowest states are too close to rank with confidence."], "on_the_method": {"known_error": "We have no test on magnets or on bands as narrow as its electrons' and holes', whose masses depend strongly on the functional and the U, and whose real carriers often hop as small polarons."}}, "run_times": {"this_property": ["r²SCAN+U+rVV10 single point with band energies, 5 runs (24 atoms, 64 k-points, spin-polarised): from 74 s (bands at 2 k-points) to 10 min (bands at 320 k-points) on 16 vCPUs (Intel Xeon), summing to 26 min.", "BoltzTraP2, band interpolation and Boltzmann transport (24 atoms, 12 bands, 37 irreducible k-points): 3 s on 4 vCPUs (Intel Xeon).", "Together these used 6.9 vCPU-hours."]}}